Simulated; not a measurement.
{"formula": "CsSb(PO4)2", "space_group": "P-3", "property": "point defect", "of": {"defect": "Ge on Sb's site"}, "method": {"name": "HSE06 supercell at one k-point, with the atoms held where r²SCAN left them after a search in PBEsol, and corrected for its size", "program": "VASP 6.6.1, with our DFT code for the band gap and the permittivities, and pydefect 0.10.1 for the correction", "known_error": "Only two deep acceptors' levels were checked, which were 0.06 and 0.13 eV deeper than measured; it binds localised holes less deeply than our study in r²SCAN, by up to 2 eV in the widest gaps."}, "notes": ["Charges from +1 to −1 were calculated, in a supercell of 48 atoms whose images lie 9.7 Å apart. There, at one mean-value k-point, away from Γ, VASP relaxed eight defect structures with PBEsol, and then, with r²SCAN, the best at each charge that the defect held. A relaxation stops, often at its first step in the second functional, once it is predicted to gain under 4 meV more in the first or 8 meV in the second, and that gain is counted. One that runs out of steps may have up to 50 meV left. The size correction (after Kumagai and Oba) uses a static permittivity of 6.0 to 6.7 by axis.", "No charge more negative than −1 was calculated, so any level at which this Ge takes electrons into its own s shell is missing. Only the nearest neighbours are listed, so longer bonds may be left out.", "The remaining notes are on the crystal's structure and ground state.", "The gap in r²SCAN is typically 20 to 30% too narrow, by our tests."], "caution": "Some of these results are doubtful; see the notes after them.", "values": {"host_band_gap_eV": 5.24, "stable_charges": [0, -1], "further_charges_may_be_stable": true, "transition_levels": [{"charges": "0/-1", "above_valence_band_eV": 1.06, "below_conduction_band_eV": 4.18}]}, "structure": {"cell": {"a": 4.851, "c": 9.269}, "sites": [["Cs", "1a", 0, 0, 0], ["Sb", "1b", 0, 0, 0.5], ["P", "2d", "1/3", "2/3", 0.3123], ["O", "2d", "1/3", "2/3", 0.1528], ["O", "6g", 0.0551, 0.3498, 0.3745]], "relaxed_in": "r²SCAN", "starting_structure": "a measured one from the Crystallography Open Database"}, "ground_state": {"method": "r²SCAN", "program": "our DFT code", "energy_above_hull_meV_per_atom": 0, "magnetic_order": "none"}, "notes_on_the_results": {"notes": ["VASP then ran HSE06 on two of the defect's structures and on the perfect cell, with the atoms held. Those are the states that were stable in r²SCAN or might become so, and the hybrid hasn't tested any other charge. The valence-band top is the perfect cell's highest level, moved by r²SCAN's step from its k-point to the true top, and the gap of 5.2 eV is HSE06's by our DFT code. These values leave out spin–orbit coupling, which hardly changes the ground state's gap.", "As the Fermi level rises through the gap, the defect's charge goes from 0 to −1. (0/−1) lies 1.06 eV above the valence-band top and 4.18 eV below the conduction-band bottom. No positive state was found to be stable in the gap (but no starting structure put a second hole into the first one's distortion).", "Counting from the valence-band top, the study from r²SCAN's energies, in the same gap, has (0/−1) at 2.12 eV. That study's energy at a charge of 0 isn't plain r²SCAN's, whose self-interaction tends to spread a carrier. The trapped hole's energy is taken from its orbital, as calculated in the same structure without that carrier.", "At a charge of −1, it has 6 O at 1.88 Å, where Sb had 6 O at 1.96 Å. At a charge of 0, with one unpaired electron and 63% of the atoms' spin on one O, it has 6 O at 1.85 to 1.98 Å, where Sb had 6 O at 1.96 Å.", "With self-interaction taken out, the study in r²SCAN traps a hole 2.12 eV from the valence-band top, at a charge of 0. Methods can differ by half an eV or more on such a carrier, even on one structure.", "HSE06 often makes so wide a gap too narrow, by a few tenths of an eV or, in the widest, by over 2 eV, so levels may lie further from one edge or both than is given, and one just inside the true gap may be missed."]}, "run_times": {"this_property": ["Our DFT code, r²SCAN single point (12 atoms, 75 k-points): 6 s on 4 vCPUs (AMD EPYC).", "Our DFT code, HSE06 single point with band energies (12 atoms, 32 k-points, bands at 1 k-point): 22 s on 16 vCPUs (AMD EPYC).", "Our DFT code, r²SCAN single point with band energies (12 atoms, 144 k-points, bands at 4 k-points): 9 s on 4 vCPUs (AMD EPYC).", "Our DFT code, r²SCAN DFPT Γ-point phonons, permittivity and Born charges with their ground state (12 atoms, 75 k-points, further k-points of its own for the field's response): 21 s on 16 vCPUs (AMD EPYC).", "pydefect, finite-size charge corrections, 13 runs: 2 to 3 s each on 4 vCPUs (AMD EPYC), summing to 32 s.", "Its runs, timed or not, include those on the perfect crystal, and the semilocal search for the defect's structures."]}}